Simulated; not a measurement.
{"formula": "Fe2CoIr9", "space_group": "P4/mmm", "property": "Mössbauer parameters", "of": {"nucleus": "193Ir"}, "method": {"name": "r²SCAN", "program": "dft", "known_error": "These runs use the DFT code's usual PAW data, as the ground state did."}, "notes": ["The hyperfine field rests on the calculated magnetic order, leaves out its orbital and dipolar parts, which can be as large, and isn't given as a value. It has hardly been tested at this nucleus, and may be several times off.", "Spin–orbit coupling is left out, which can move the gradients at and beside Ir. In our tests it moved some heavy elements' by next to nothing, and Bi's in Bi₂Se₃ by over half.", "The gradients are those of the magnetic state, whose order, uneven filling of the orbitals or slight distortion can give a site a gradient or an asymmetry that the structure's symmetry forbids.", "The remaining notes are on the crystal's structure and ground state.", "r²SCAN puts the magnetic metals Cr, Fe and Co too low in energy beside many of their compounds, so one that has been made can seem unstable, most of all where that element is among its competing phases.", "r²SCAN can give a metal moments that are too large, or that the real one lacks, and can choose the wrong order."], "caution": "Some of these results are doubtful; see the notes after them.", "values": {"sites": {"Ir1": {"isomer_shift_mm_per_s": 0.41, "quadrupole_splitting_mm_per_s": -0.87, "Vzz_1e21_V_per_m2": -5.66, "asymmetry": 0, "Vzz_axis": "along c", "contact_hyperfine_field_T": null}, "Ir2": {"isomer_shift_mm_per_s": 0.42, "quadrupole_splitting_mm_per_s": -0.9, "Vzz_1e21_V_per_m2": -5.85, "asymmetry": 0.14, "Vzz_axis": "at right angles to c", "contact_hyperfine_field_T": null}, "Ir3": {"isomer_shift_mm_per_s": 0.36, "quadrupole_splitting_mm_per_s": -0.67, "Vzz_1e21_V_per_m2": -4.33, "asymmetry": 0, "Vzz_axis": "along c", "contact_hyperfine_field_T": null}, "Ir4": {"isomer_shift_mm_per_s": 0.41, "quadrupole_splitting_mm_per_s": -1.1, "Vzz_1e21_V_per_m2": -7.14, "asymmetry": 0.04, "Vzz_axis": "at right angles to c", "contact_hyperfine_field_T": null}}, "mean_isomer_shift_mm_per_s": 0.4}, "structure": {"cell": {"a": 3.809, "c": 11.338}, "sites": [["Fe", "2g", 0, 0, 0.3333], ["Co", "1a", 0, 0, 0], ["Ir", "1c", 0.5, 0.5, 0], ["Ir", "2e", 0, 0.5, 0.5], ["Ir", "2h", 0.5, 0.5, 0.3327], ["Ir", "4i", 0, 0.5, 0.1655]], "relaxed_in": "r²SCAN", "starting_structure": "a calculated one from the Alexandria database"}, "ground_state": {"method": "r²SCAN", "program": "dft", "energy_above_hull_meV_per_atom": 43, "magnetic_order": "antiferromagnetic"}, "notes_on_the_results": {"notes": ["The parameters are for atoms at rest. Velocities are for the γ ray of 73 keV. The splitting has the sign of eQVzz, for the ground level's tabulated quadrupole moment Q of +751 mb (Stone, IAEA, INDC(NDS)-0833, 2021). A site's number counts its element's sites in the structure's order.", "At Ir1 the calculation gives a contact hyperfine field of zero.", "At Ir2 the calculation gives a contact hyperfine field of zero.", "At Ir3, a coarser mesh of k-points changes the quadrupole splitting by 0.04 mm/s.", "At Ir3 the calculation gives a contact hyperfine field of zero.", "At Ir4 the calculation gives a contact hyperfine field of zero.", "By Löwdin's projections in the DFT code, Ir1's d orbitals hold 7.92 electrons, and dxy + dx²−y² − (dxz + dyz)/2 − dz² is +0.10, with z along the axis of Vzz; Ir2's d orbitals hold 7.96 electrons, and dxy + dx²−y² − (dxz + dyz)/2 − dz² is +0.10, with z along the axis of Vzz; Ir4's d orbitals hold 7.95 electrons, and dxy + dx²−y² − (dxz + dyz)/2 − dz² is +0.09, with z along the axis of Vzz. These counts move charge from anions to cations, so they compare only between sites with like neighbours, and to about 0.03 electron. A positive imbalance makes Vzz more positive, but uneven p orbitals, which aren't counted, often outweigh it.", "The isomer shift is against Ir metal, from the density at the nucleus by a straight line that is fitted to the measured shifts of 7 sites. So few sites make the known error itself unsure, and five of them are complex ions, which we calculated in salts of our own choice."]}, "run_times": {"this_property": ["r²SCAN single point with electric field gradients (24 atoms, 576 k-points, spin-polarised): 3.5 min on 16 vCPUs (Intel Xeon).", "r²SCAN single point with electric field gradients on a coarser k-mesh as a check (24 atoms, 294 k-points, spin-polarised): 2.0 min on 16 vCPUs (Intel Xeon).", "r²SCAN single point (24 atoms, 294 k-points, spin-polarised): 51 s on 16 vCPUs (AMD EPYC).", "Together these used 1.7 vCPU-hours."]}}